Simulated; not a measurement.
{"formula": "USnN", "space_group": "P4/nmm", "property": "Mössbauer parameters", "of": {"nucleus": "119Sn"}, "method": {"name": "r²SCAN", "program": "dft", "known_error": "In our tests its isomer shifts missed 27 measured ones by 0.12 mm/s on average, and its splittings were typically a quarter off, and too large for tin(II)."}, "notes": ["The parameters are for atoms at rest. Velocities are for the γ ray of 23.87 keV. The splitting has the sign of eQVzz, for the excited level's tabulated quadrupole moment Q of −132 mb (Stone, IAEA, INDC(NDS)-0833, 2021).", "The hyperfine field rests on the calculated magnetic order, leaves out its orbital and dipolar parts, and isn't given as a value. At Sb in Pd₂MnSb it was 15% too large (Phys. Rev. C 13, OSTI 7362589).", "The isomer shift is against CaSnO₃ or SnO₂, from the density at the nucleus by a straight line that is fitted to the measured shifts of 27 sites. How well it ranks similar crystals hasn't been tested.", "Spin–orbit coupling is left out, which can move the gradients at and beside U and Sn. In our tests it moved some heavy elements' by next to nothing, and Bi's in Bi₂Se₃ by over half.", "The gradients are those of the magnetic state, whose order, uneven filling of the orbitals or slight distortion can give a site a gradient or an asymmetry that the structure's symmetry forbids.", "The remaining notes are on the crystal's structure and ground state.", "A partly filled 5f shell has several states in r²SCAN, and a calculation can end in one that is up to 0.1 eV per atom above the lowest, with another gap and another ranking of the magnetic orders. In our tests, r²SCAN's volumes for metals with moments on uranium ran from 4% too small to 7% too large. In our tests against measurement, r²SCAN bound U₂N₃ too strongly, by 0.12 to 0.15 eV per atom, though it had UN's formation energy right.", "DFT can miss strong correlation in the 5f bands of uranium, so the real states at the Fermi level may be quite different.", "r²SCAN can give a metal moments that are too large, or that the real one lacks, and can choose the wrong order."], "caution": "The crystal's structure or ground state is in some doubt; see the notes after the results.", "structure": {"origin_choice": 2, "cell": {"a": 3.969, "c": 7.832}, "sites": [["U", "2c", 0.25, 0.25, 0.1403], ["Sn", "2c", 0.25, 0.25, 0.5811], ["N", "2a", 0.75, 0.25, 0]], "relaxed_in": "r²SCAN", "starting_structure": "a guess, made by putting other elements into another crystal's structure, and relaxing or resizing it with learned potentials"}, "values": {"sites": {"Sn": {"isomer_shift_mm_per_s": 2.25, "quadrupole_splitting_mm_per_s": 1.4, "Vzz_1e21_V_per_m2": -16.9, "asymmetry": 0, "Vzz_axis": "along c", "contact_hyperfine_field_T": null}}}, "ground_state": {"method": "r²SCAN", "program": "dft", "energy_above_hull_meV_per_atom": 0, "magnetic_order": "ferromagnetic"}, "notes_on_the_results": {"notes": ["At Sn the calculation gives a contact hyperfine field of −7.4 T, counted as positive along the crystal's net spin moment.", "By Löwdin's projections, Sn's valence shell holds 1.45 s and 2.59 p electrons, of which the p orbital along the axis of Vzz holds 1.01 electrons, and the two across it 0.79 each on average. These counts move charge from anions to cations, so they compare only between sites with like neighbours, and to about 0.03 electron. In our tests such counts followed large changes of a gradient, but not always those of about 10%. In a few test crystals an s electron was worth about +3.6 mm/s of shift, and a p electron −0.4.", "The remaining notes are on the crystal's structure and ground state.", "The ground state's moments on uranium are the spins alone, without the orbital moments that spin–orbit coupling brings. The real moments on uranium, and their order, may be quite different, and in many such metals they vanish."]}, "run_times": {"this_property": ["r²SCAN single point with electric field gradients, 2 runs (6 atoms, spin-polarised): 47 s (1,536 k-points) and 97 s (3,150 k-points) on 16 vCPUs (Intel Xeon).", "r²SCAN single point (6 atoms, 810 k-points, spin-polarised): 1.7 min on 4 vCPUs (Intel Xeon).", "Together these used 45 vCPU-minutes."]}}